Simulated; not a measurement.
{"formula": "BaSc2Sb2O", "space_group": "P4/mmm", "property": "phonon-limited electrical resistivity", "method": {"name": "Harmonic phonons and their coupling to the electrons by linear response in PBEsol, with spin–orbit coupling, and then the Boltzmann equation, whose result our own script scales to the converged plasma energy", "program": "dft", "known_error": "In our tests on 16 heavy metals it gave 0.6 to 1.3 times the measured resistivities, and typically 0.85 times."}, "notes": ["The mesh of phonons stands for a supercell 12 Å wide. The electrons' smearing of 0.4 eV, with which the phonons were calculated, can hide a weak charge-density wave. For the sums over the Fermi surface, the phonons and their coupling were interpolated onto a much denser mesh.", "The resistivity that is given without an axis is the inverse of the conductivity's mean over directions, the mean free path is a mean too, and the plasma energy a root mean square.", "In our tests on 19 superconductors, which were without spin–orbit coupling, λ in PBEsol missed the value inferred from experiment by a factor of 1.4 on average.", "It's in PBEsol since we don't run r²SCAN's linear response with spin–orbit coupling."], "caution": "Some of these results are doubtful; see the notes after them.", "structure": {"cell": {"a": 4.361, "c": 7.816}, "sites": [["Ba", "1a", 0, 0, 0], ["Sc", "2e", 0, 0.5, 0.5], ["Sb", "2h", 0.5, 0.5, 0.2415], ["O", "1b", 0, 0, 0.5]], "relaxed_in": "r²SCAN+rVV10", "starting_structure": "a calculated one from the Alexandria database"}, "values": {"resistivity_300K_microohm_cm": 51, "resistivity_by_axis_300K_microohm_cm": {"a": 81, "c": 29}, "resistivity_rise_300K_percent_per_K": 0.39, "resistivity_77K_microohm_cm": 6.7, "resistivity_of_8nm_wire_along_best_of_three_axes_300K_microohm_cm": 50, "current_weighted_mean_free_path_300K_nm": 9.6, "drude_lifetime_300K_fs": 20, "electronic_thermal_conductivity_by_wiedemann_franz_300K_W_per_m_K": 14, "plasma_energy_eV": 2.2, "plasma_energy_by_axis_eV": {"a": 1.7, "c": 2.9}, "root_mean_square_fermi_speed_1e6_m_per_s": 0.45, "states_of_both_spins_at_fermi_level_per_eV_per_atom": 0.22, "electron_phonon_coupling_lambda": 0.2, "transport_electron_phonon_coupling": 0.21, "phonon_energy_below_which_half_of_the_transport_coupling_lies_meV": 22, "phonon_energy_below_which_half_of_the_resistivity_at_77K_lies_meV": 13}, "ground_state": {"method": "r²SCAN+rVV10", "program": "dft", "energy_above_hull_meV_per_atom": 20, "magnetic_order": "none"}, "notes_on_the_results": {"notes": ["The values aren't for the structure given, but for the one to which it relaxes again in PBEsol without dispersion forces or spin–orbit coupling, where its volume is 3.4% smaller.", "In μΩ cm, the resistivity is 1207 times the transport coupling, λ_tr, over the square of the plasma energy in eV, times 0.91 for how fully 300 K excites the phonons, and times 1.03 for the rest: the current favours the states that scatter least, and the bands change within kT of the Fermi level. The rise with temperature and the value at 77 K are by Ziman's formula, which at 77 K lay 10 to 80% above the full Boltzmann equation in our tests.", "The wire is a square one along c, the best of three directions at right angles, whose walls scatter every electron diffusely. Wires in other directions may differ: in our two tests on cubic metals, they gave up to 7% more in NiAl, and about twice as much in ReO₃.", "The mean free path isn't scaled to the converged plasma energy, and its convergence with the mesh for the Fermi surface wasn't checked. With an eighth of the points on the mesh for the Fermi surface, the resistivity comes out within 1%, and the wire's differs by under 1%. The full mesh's density of states is within 3% of the converged one. The phonons' own mesh wasn't refined. At q = (0, 0, 0.5), q = (0.5, 0, 0.5) and q = (0.5, 0.5, 0.5) in the reciprocal axes of the cell that is given, where a distortion would double the primitive cell, the phonons are merely interpolated, so an instability there could be missed."]}, "run_times": {"this_property": ["PBEsol single point, 2 runs (6 atoms): 7 s (64 k-points) and 13 s (640 k-points) on 4 vCPUs (Intel Xeon).", "PBEsol relaxation (6 atoms, 294 k-points, 5 steps): 18 s on 4 vCPUs (Intel Xeon).", "PBEsol+SOC DFPT electron–phonon coupling with its ground state, Boltzmann resistivity and Eliashberg equations (6 atoms, 216 k-points, 8-point q-mesh, 8,000-point fine k- and q-mesh): 45 min on 60 vCPUs (Intel Xeon).", "Together these used 45 vCPU-hours."]}}